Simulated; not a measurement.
{"formula": "Sn3IrS8", "space_group": "C2/m", "property": "plasma frequency and Fermi velocity", "method": {"name": "r²SCAN+rVV10", "program": "The DFT code and BoltzTraP2 26.3.1", "known_error": "In our tests on 28 metals, its plasma frequencies missed the measured ones by 13% in the median and were mostly too high, most of all in the magnets Fe and FeSn, at 1.7 and 2.6 times the measured."}, "notes": ["BoltzTraP2 interpolated the bands from 639 irreducible k-points. The sums over the Fermi surface are at 300 K, without spin–orbit coupling. The plasma frequency is Drude's, unscreened. All electrons are taken to have one mean free path λ, which isn't calculated. Correlations that make electrons heavier are left out."], "values": {"plasma_frequency_eV": 1.62, "rms_fermi_velocity_1e5_m_per_s": 2.31, "resistivity_times_mean_free_path_1e-16_ohm_m2": 46.3, "lowest_plasma_frequency_eV": 1.13, "highest_plasma_frequency_eV": 2.13, "resistivity_times_mean_free_path_along_best_axis_1e-16_ohm_m2": 30.3, "resistivity_times_mean_free_path_along_worst_axis_1e-16_ohm_m2": 81.3}, "structure": {"cell": {"a": 12.724, "b": 7.318, "c": 8.293, "beta": 139.12}, "sites": [["Sn", "2a", 0, 0, 0], ["Sn", "4e", 0.25, 0.25, 0], ["Ir", "2b", 0, 0.5, 0], ["S", "4i", 0.0303, 0, 0.7262], ["S", "4i", 0.4664, 0, 0.2475], ["S", "8j", 0.1986, 0.2678, 0.2448]], "relaxed_in": "r²SCAN+rVV10", "starting_structure": "a calculated one, made by putting other elements into a structure from the Materials Project or the Crystallography Open Database and relaxing it with the learned potential PET-OMat"}, "ground_state": {"method": "r²SCAN+rVV10", "program": "dft", "energy_above_hull_meV_per_atom": 35, "magnetic_order": "none"}, "notes_on_the_results": {"notes": ["The plasma frequency is 2.13 eV at 13° from the normal to the ab plane, 1.43 at 13° from a and 1.13 along b, with a root mean square of 1.62. On their own k-mesh, these sums have 0.39 states per eV and atom at the Fermi level.", "The resistivity times λ is 30.3 × 10⁻¹⁶ Ω m² at 11° from the normal to the ab plane, 51.2 at 11° from a and 81.3 along b, with a harmonic mean of 46.3.", "The remaining notes are on the crystal's structure and ground state.", "The ground state's Fermi level lies about 0.3 eV below a gap of about 1.7 eV, with 1 hole between them for every 12 atoms."]}, "run_times": {"this_property": ["r²SCAN+rVV10 single point with band energies, 5 runs (12 atoms, 180 k-points): from 13 s (bands at 88 k-points) to 37 s (bands at 639 k-points) on 16 vCPUs (AMD EPYC), summing to 1.8 min.", "BoltzTraP2, band interpolation and Boltzmann transport, 3 runs (12 atoms, 5 bands): from 4 s (242 irreducible k-points) to 5 s (88 irreducible k-points) on 4 vCPUs (Intel Xeon), summing to 13 s.", "Together these used 30 vCPU-minutes."]}}